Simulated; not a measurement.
{"formula": "CsLi(NH2)2", "space_group": "P6_222", "property": "large polarons", "method": {"name": "r²SCAN, by Fröhlich's model and Feynman's solution of it, from the band masses, the Born charges and the vibrations at Γ", "program": "dft", "known_error": "In our tests on six simple semiconductors and halides, the electrons' coupling lay within 20% of the value that follows from measurements in five (listed by Devreese, arXiv:cond-mat/0004497) and was half of it in CuCl (whose measured phonon we took from memory), and holes, edges of d or f bands and compounds of Pb, Bi or Po weren't tested."}, "notes": ["Masses are in electron masses, at the polar phonons' energy from each band edge, and α is the Fröhlich coupling. The model leaves out short-range forces, which can trap a carrier whatever its α.", "The remaining notes are on the crystal's structure and ground state.", "The gap in r²SCAN is typically 20 to 30% too narrow, by our tests."], "structure": {"cell": {"a": 6.319, "c": 8.3}, "sites": [["Cs", "3c", 0.5, 0, 0], ["Li", "3b", 0, 0, 0.5], ["N", "6i", 0.1439, 0.2878, 0], ["H", "12k", 0.0957, 0.4039, 0.052]], "relaxed_in": "r²SCAN", "starting_structure": "a calculated one from the Materials Project"}, "values": {"electron_frohlich_coupling": 3.81, "electron_polaron_binding_meV": 137, "electron_polaron_mass_m_e": 1.2, "hole_frohlich_coupling": null, "hole_polaron_binding_meV": null, "hole_polaron_mass_m_e": null, "mean_longitudinal_polar_phonon_meV": 34}, "ground_state": {"method": "r²SCAN", "program": "dft", "energy_above_hull_meV_per_atom": 0, "magnetic_order": "none"}, "notes_on_the_results": {"notes": ["ε∞ is 2.88 and ε₀ is 12.1, and 1/ε∞ − 1/ε₀, as a mean over directions, is 0.265. The longitudinal polar modes that screen most lie between 16 and 73 meV. One mean stands for them only roughly.", "Electrons, at Γ: the conductivity mass is 0.47, and α uses ⟨√m⟩² = 0.47. Summed over the polar modes, α is 3.81, and with a mean phonon of 34 meV the length √(ħ/2mω) is 15.4 Å. The polaron is bound by 137 meV, and its mass is 1.2.", "Holes, at M: the conductivity mass is 7.8, and α uses ⟨√m⟩² = 9.7. Summed over the polar modes, α is 17.80, and with a mean phonon of 33 meV the length √(ħ/2mω) is 3.5 Å. The polaron is bound by 1190 meV, and its mass is 31000. With the band's anisotropy, the coupling adds to the polaron's mass, to first order, as α = 25.78 would in a round band. By direction and band, the masses run from about 3.1 to 60 or more, so one mass stands for them only roughly. The polaron's binding and mass are unsure, since so strongly coupled a carrier may well trap itself and hop, which a large polaron's model doesn't describe. None of these numbers for the holes counts as a value, since in some directions their band turns back short of the energy at which its mass is fitted, so that the fitted masses jump from one direction to the next.", "Each band within 0.12 eV of an edge is calculated out to 0.4 Å⁻¹ from it, and interpolated smoothly between the calculated directions. The conductivity mass is from the carriers' mean squared speed in those bands, by Boltzmann's weights. Their kT is set to two fifths of the phonons' energy, so that a parabolic band's current would be carried at that energy.", "For the coupling and the range of masses, a band is taken as a parabola in each direction, which understates α and the polaron's mass where it flattens further out. Where it doesn't reach the phonons' energy, the parabola is fitted where it comes nearest to that, and is rough. In the coupling, a split-off band counts by its Boltzmann factor at 300 K, or is left out if it's over 0.04 eV away and flat in some direction. A polaron's mass is the conductivity mass times the factor that Feynman's whole solution gives for the ellipsoid that best fits its band."]}, "run_times": {"this_property": ["r²SCAN DFPT Γ-point phonons, permittivity and Born charges with their ground state (24 atoms, 100 k-points, further k-points of its own for the field's response): 41 s on 16 vCPUs (AMD EPYC).", "r²SCAN single point with band energies, 2 runs (24 atoms, 48 k-points): 9 s (bands at 42 k-points) and 9 s (bands at 49 k-points) on 16 vCPUs (AMD EPYC).", "Together these used 16 vCPU-minutes."]}}